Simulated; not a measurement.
{"formula": "NaTl3MnCl6", "space_group": "R-3c", "property": "relaxed structure and formation energy", "method": {"name": "r²SCAN+U+rVV10 (U = 1.7 eV on Mn)", "program": "our DFT code", "known_error": "On oxides and halides with a U in our tests, it missed measured formation enthalpies by 0.03 eV per atom and volumes by 2% on average. Its competing phases and elements may have used any of our builds. Put on one zero, their energies agreed within 0.13 meV per atom in nine of ten, but about one magnetic run in fifty ended in another state."}, "notes": ["A learned potential took the relaxation's first steps, and DFT finished it. No distortion of lower symmetry was looked for, except any that an order of spins or orbitals brings, so the crystal may be unstable against one.", "The values with spin–orbit coupling rest on a further run, with no atom moved and the spins started along c. All the others leave it out. In our tests on six compounds, our DFT code and VASP differed by 0.01 eV per atom on average in the coupling's effect on the formation energy.", "The hull is built from a list of measured and predicted phases of these elements, in the same method. Most of those were relaxed by a learned potential and then loosely by DFT, which in a few left the potential's cell as it was.", "The energies of the metals with a U, and of O₂, F₂ and Cl₂, each have a shift that is fitted to measured formation enthalpies.", "The formation energy is relative to bcc Na, hcp Tl, Mn's fitted energy and Cl₂'s fitted energy.", "Our list of phases has no other structure of this formula, so none was compared.", "In our tests on five chlorides and bromides, the gap in r²SCAN with a U was up to 1.5 eV too narrow.", "With spin–orbit coupling a gap in r²SCAN+U+rVV10 is usually too narrow, so it needn't be nearer the real one than the gap without.", "r²SCAN+U+rVV10 can choose the wrong magnetic order, or give one to a crystal that really has none."], "caution": "Some of these results are doubtful; see the notes after them.", "values": {"formation_energy_eV_per_atom": -1.469, "energy_above_hull_meV_per_atom": 6, "band_gap_eV": 3.82, "gap_is_direct": true, "least_direct_gap_eV": 3.82, "density_g_per_cm3": 5.1, "volume_Å3_per_atom": 26.77, "magnetic_order": "antiferromagnetic", "kind_of_order_is_decided_in_this_method": false, "net_moment_μB_per_formula_unit": 0.0, "formation_energy_with_spin_orbit_eV_per_atom": -1.418, "band_gap_with_spin_orbit_eV": 3.62, "dimensions_of_bonding": 3, "is_polar": false, "nearest_neighbours_Å": {"Mn–Cl": 2.55, "Na–Cl": 2.8, "Tl–Cl": 3.22}, "neighbours": {"Na": "6 Cl at 2.80 Å [distorted NaCl₆ trigonal prism]", "Tl": "8 Cl at 3.22 to 3.37 Å", "Mn": "6 Cl at 2.55 Å [MnCl₆ octahedron]", "Cl": "1 Mn at 2.55 Å, 1 Na at 2.80 Å and 4 Tl at 3.22 to 3.37 Å"}, "shortest_distances_of_other_pairs_Å": {"Na–Mn": 3.46, "Tl–Mn": 3.98}, "lowest_mixture_of_other_formulas": [{"formula": "TlMnCl3", "space_group": "Pnma", "share_of_atoms": 0.455, "formation_energy_eV_per_atom": -1.48, "structure_is_from": "the Materials Project"}, {"formula": "TlCl", "space_group": "Pm-3m", "share_of_atoms": 0.364, "formation_energy_eV_per_atom": -1.158, "structure_is_from": "the Materials Project"}, {"formula": "NaCl", "space_group": "Fm-3m", "share_of_atoms": 0.182, "formation_energy_eV_per_atom": -2.091, "structure_is_from": "the Materials Project"}], "energy_above_that_mixture_meV_per_atom": 6}, "structure": {"cell": {"a": 12.15, "c": 13.822}, "sites": [["Na", "6a", 0, 0, 0.25], ["Tl", "18e", 0.3778, 0, 0.25], ["Mn", "6b", 0, 0, 0], ["Cl", "36f", 0.0278, 0.1797, 0.389]], "relaxed_in": "r²SCAN+U+rVV10 (U = 1.7 eV on Mn)", "before_relaxation": {"source": "a guess, made by putting other elements into another crystal's structure, and relaxing or resizing it with learned potentials", "space_group": "R-3c", "cell": {"a": 12.31, "c": 14.057}, "sites": [["Na", "6a", 0, 0, 0.25], ["Tl", "18e", 0.3722, 0, 0.25], ["Mn", "6b", 0, 0, 0], ["Cl", "36f", 0.0223, 0.1753, 0.3909]]}}, "notes_on_the_results": {"notes": ["The lowest orders that were compared lie within 1 meV per magnetic atom of each other, so in this method the crystal would order only below about 10 K, if at all, unless other pairs of spins couple more strongly.", "Through its 6 Cl, Na shares faces with 2 Mn, edges with 9 Tl, and corners with 6 Tl. Through its 8 Cl, Tl shares faces with 4 Tl and 2 Mn, edges with 3 Na and 4 Tl, and corners with 2 Na, 4 Tl and 2 Mn. Through its 6 Cl, Mn shares faces with 2 Na and 6 Tl, and corners with 6 Tl.", "The relaxed crystal is itself among the listed phases, one built by analogy with a form of K₃NaMnCl₆.", "The magnetic order is undecided, since the lowest states are too close to rank with confidence.", "The gap depends on the order: in r²SCAN+U+rVV10 and on the same k-points, another state, with a net moment of 5.0 μB per formula unit, has a gap that is 0.09 eV narrower.", "Occupations of the d shells' natural orbitals, out of 1 for each spin, with U = 1.7 eV on Mn: Mn, majority 1.00 × 3, 0.99 × 2 and minority 0.10 × 2, 0.02 × 3.", "The band gap is direct, at the zone-boundary point k = (0, 1, 0.5). Here k is in the reciprocal axes of the conventional cell."]}, "run_times": {"relaxation_and_ground_state": ["The learned potential PET-OMat, first guess at the structure, which DFT may not use (22 atoms): 12 s on 4 vCPUs (AMD EPYC).", "Our DFT code, r²SCAN+U+rVV10 single point, 6 runs (spin-polarised): from 7 s (22 atoms, 3×3×3 k-mesh, light settings) to 20 s (44 atoms, 8 k-points, light settings) on 16 vCPUs (Intel Xeon), summing to 84 s.", "Our DFT code, r²SCAN+U+rVV10 single point (22 atoms, 16 k-points, spin-polarised, light settings): 26 s on 4 vCPUs (Intel Xeon).", "Our DFT code, r²SCAN+U+rVV10 relaxation, 3 runs (22 atoms, spin-polarised): from 25 s (3×3×3 k-mesh, 6 steps) to 27 s (80 k-points, 2 steps) on 16 vCPUs (Intel Xeon), summing to 78 s.", "Our DFT code, r²SCAN+U+rVV10 single point with band energies, 3 runs (22 atoms, spin-polarised): from 15 s (3×3×3 k-mesh, bands at 7 k-points) to 42 s (80 k-points, bands at 35 k-points) on 16 vCPUs (Intel Xeon), summing to 96 s.", "Our DFT code, r²SCAN+U+rVV10+SOC single point with band energies, 2 runs (22 atoms, 3×3×3 k-mesh): 31 s (bands at 7 k-points) and 44 s (with a search for the band edges over many further k-points) on 16 vCPUs (Intel Xeon).", "Together these used 91 vCPU-minutes."]}}